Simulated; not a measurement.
{"guest": "W", "face": "RuAl(110)", "about": "W in place of Ru, from the face inwards. That bears on whether it gathers at the face of a growing film of RuAl, or is buried in it. The face was cut from the crystal with a = 2.99 Å, with Al and Ru outermost. In r²SCAN+rVV10 a thinner clean slab has a lower magnetic state, which isn't used.", "method": "Plane-wave PAW DFT in VASP 6.6.1, with its usual datasets at 450 eV. rev-vdW-DF2 made the structures, from the proposals of the learned potential PET-MAD. RPBE, BEEF-vdW and r²SCAN+rVV10 are single points on those, with all lengths scaled to each one's own lattice. The face is an ideal one, in a small cell with no other defect, and energies are electronic unless they say otherwise. The slab is Al36Ru36, 10.6 Å thick with its lowest 24 atoms held, in a cell of 0.76 nm² by 24.1 Å. Its k-mesh is 3×3 for structures and 4×4 shifted for energies, which are extrapolated from a Gaussian smearing of 0.2 eV, and have a dipole correction. The slab's runs have no spin, and each state was tested for a magnet from one start in rev-vdW-DF2. Against rev-vdW-DF2's, lengths are +1.0% in RPBE, +0.6% in BEEF-vdW, -0.4% in r²SCAN+rVV10. The guest is counted from solid W, and the atom that it replaces from solid Ru, which needn't be in equilibrium with this compound.", "search": "One Ru atom was replaced in each of 3 of its planes. At each site, PET-MAD relaxed 32 starts up to 1.5 Å off the site, and DFT the lowest one or two that stayed within 2.4 Å of it and left the other atoms on theirs. Any structure in which whole planes of the film had slid was set aside, even if lower, since these values are for the unfaulted film. The guest may be lower between the atoms, on top of the face, or where a neighbour has filled the site, none of which is sought here, and nor is any barrier.", "known_errors": ["Our check against measurements, mostly quoted ones, had only lone atoms in pure metals, with no halogen and only two on a lattice site. It added the interstitials' zero-point energies. For the deepest H's energy against the enthalpy of solution in the bulk, in 14 cases (H), rev-vdW-DF2 was off by a mean 0.11 eV (24% of their mean size), and by 21% in the changes between them, which met our mark. The first figure is 42% in RPBE, 52% in BEEF-vdW and 23% in r²SCAN+rVV10. For the face's state against the deepest, beside the enthalpy of segregation, in 15 cases (C, S, Si and H), rev-vdW-DF2 was off by a mean 0.29 eV (23% of their mean size), and by 56% in the changes between them, which missed our mark. The first figure is 25% in RPBE, 25% in BEEF-vdW and 30% in r²SCAN+rVV10. Those on a lattice site were off by 0.70 eV (50%) and 0.75 eV (79%), against measurements that we had marked beforehand as weak.", "In random samples, the differences between a case's states and tops moved by a mean 0.01 eV (1% of their mean size) and at most 0.10 eV, in 174 cases, with two more k-points each way in rev-vdW-DF2. Lone atoms' formation energies then moved by a mean 0.01 eV (1% of their mean size) and at most 0.14 eV, in 171 cases. The Bader charges' grid wasn't tested.", "Our DFT code, a second code with its own datasets, differed on the energies between states and tops by a mean 0.02 eV (1% of their mean size) and at most 0.14 eV, in 122 cases, and in r²SCAN+rVV10 by a mean 0.02 eV (1% of their mean size) and at most 0.15 eV, in 122 cases. It didn't repeat the formation energies.", "On lattice sites, a larger slab moved those differences in rev-vdW-DF2 by a mean 0.11 eV (13% of their mean size) and at most 0.53 eV, in 18 cases, and the formation energies by a mean 0.09 eV (5% of their mean size) and at most 0.59 eV, in 20 cases.", "Between the atoms, a larger slab moved those differences in rev-vdW-DF2 by a mean 0.08 eV (4% of their mean size) and at most 0.37 eV, in 9 cases, and the formation energies by a mean 0.05 eV (4% of their mean size) and at most 0.20 eV, in 9 cases.", "With three times the starts, on the same potential, 1 of 119 states and 1 of 15 tops were new or over 0.05 eV lower."], "sites": [{"site_under_the_outermost_atoms_Å": 0.0, "the_guest_lies": "in the site", "formation_energy_eV": {"rev-vdW-DF2": 0.91, "RPBE": 0.98, "BEEF-vdW": 1.12, "r²SCAN+rVV10": 1.02, "range": "0.21 eV, 21% of their mean size", "signs": "agree"}, "energy_over_that_at_4.2_Å_eV": {"rev-vdW-DF2": -0.39, "RPBE": -0.28, "BEEF-vdW": -0.21, "r²SCAN+rVV10": -0.31, "range": "0.18 eV, 61% of their mean size", "signs": "agree"}, "in_rev-vdW-DF2": {"move_off_the_site_Å": 0.27, "height_over_the_clean_face's_outermost_atoms_Å": -0.29, "nearest_neighbours_Å": {"Ru": [2.51, 2.51, 2.82, 2.83], "Al": [2.62, 2.62, 2.76, 2.76, 2.81, 2.81]}, "bader_charge_e": -0.15, "largest_move_of_a_film_atom_Å": 0.29, "it_and_its_neighbours_Å": "W 0.00 0.00 -0.29; Ru -1.81 -0.63 -1.90; Ru 1.81 0.64 -1.91; Al 0.56 -1.59 -2.30; Al -0.56 1.60 -2.29; Al -1.53 -2.25 0.12; Al 1.53 2.26 0.11; Al 2.68 -0.74 0.13; Al -2.68 0.75 0.13; Ru 0.96 -2.63 0.01; Ru -0.96 2.65 0.01"}}, {"site_under_the_outermost_atoms_Å": 2.1, "the_guest_lies": "in the site", "formation_energy_eV": {"rev-vdW-DF2": 0.33, "RPBE": 0.4, "BEEF-vdW": 0.51, "r²SCAN+rVV10": 0.39, "range": "0.18 eV, 44% of their mean size", "signs": "agree"}, "energy_over_that_at_4.2_Å_eV": {"rev-vdW-DF2": -0.96, "RPBE": -0.86, "BEEF-vdW": -0.83, "r²SCAN+rVV10": -0.94, "range": "0.13 eV, 14% of their mean size", "signs": "agree"}, "in_rev-vdW-DF2": {"move_off_the_site_Å": 0.36, "height_over_the_clean_face's_outermost_atoms_Å": -1.75, "nearest_neighbours_Å": {"Ru": [2.43, 2.43, 2.9, 2.92], "Al": [2.73, 2.74, 2.76, 2.76, 2.77, 2.77, 2.9, 2.9]}, "bader_charge_e": -0.08, "largest_move_of_a_film_atom_Å": 0.47, "it_and_its_neighbours_Å": "W 0.00 0.00 -1.75; Ru -1.74 -0.61 -0.17; Ru 1.74 0.61 -0.17; Al -1.53 -2.23 -2.16; Al 1.52 2.24 -2.16; Al 2.62 -0.77 -2.15; Al -2.62 0.78 -2.15; Al 0.58 -1.68 0.38; Al -0.59 1.68 0.37; Al 0.50 -1.41 -4.23; Al -0.50 1.42 -4.23; Ru 0.96 -2.72 -2.07; Ru -0.97 2.73 -2.07"}}, {"site_under_the_outermost_atoms_Å": 4.2, "the_guest_lies": "in the site", "formation_energy_eV": {"rev-vdW-DF2": 1.3, "RPBE": 1.26, "BEEF-vdW": 1.34, "r²SCAN+rVV10": 1.32, "range": "0.08 eV, 6% of their mean size", "signs": "agree"}, "in_rev-vdW-DF2": {"move_off_the_site_Å": 0.23, "height_over_the_clean_face's_outermost_atoms_Å": -4.0, "nearest_neighbours_Å": {"Ru": [2.59, 2.6, 2.88, 2.9, 3.08, 3.08], "Al": [2.68, 2.69, 2.72, 2.73, 2.75, 2.75, 2.83, 2.83]}, "bader_charge_e": -0.32, "largest_move_of_a_film_atom_Å": 0.29, "it_and_its_neighbours_Å": "W 0.00 0.00 -4.00; Ru 1.81 0.64 -2.25; Ru -1.82 -0.63 -2.25; Al 0.56 -1.59 -1.90; Al -0.56 1.60 -1.91; Al -1.54 -2.23 -4.25; Al 1.53 2.24 -4.25; Al 2.63 -0.76 -4.25; Al -2.63 0.77 -4.25; Al 0.50 -1.43 -6.38; Al -0.51 1.44 -6.38; Ru 0.96 -2.71 -4.19; Ru -0.97 2.72 -4.19; Ru 1.94 0.69 -6.28; Ru -1.95 -0.68 -6.28"}}], "run_times": ["rev-vdW-DF2 single points on a crystal at several volumes in VASP, 3 runs (1 to 2 atoms): 370 to 403 s each on 16 vCPUs (AMD EPYC).", "RPBE single points on a crystal at several volumes in VASP, 3 runs (1 to 2 atoms): 21 to 45 s each on 16 vCPUs (AMD EPYC).", "BEEF-vdW single points on a crystal at several volumes in VASP, 3 runs (1 to 2 atoms): 228 to 384 s each on 16 vCPUs (AMD EPYC, Intel Xeon).", "r²SCAN+rVV10 single points on a crystal at several volumes in VASP, 3 runs (1 to 2 atoms): 94 to 132 s each on 16 vCPUs (AMD EPYC).", "a search with the learned potential PET-MAD, 4 runs (72 atoms): 50 to 69 s each on 16 vCPUs (AMD EPYC, Intel Xeon).", "rev-vdW-DF2 relaxation of a slab in VASP, with the learned potential PET-MAD choosing the steps, 5 runs (72 atoms): 670 to 992 s each on 16 vCPUs (AMD EPYC, Intel Xeon).", "rev-vdW-DF2 single point on a slab in VASP, with Bader's charges by critic2, 4 runs (72 atoms): 677 to 973 s each on 16 vCPUs (AMD EPYC, Intel Xeon).", "RPBE, BEEF-vdW and r²SCAN+rVV10 single points on a slab in VASP, 4 runs (72 atoms): 2,288 to 6,976 s each on 16 vCPUs (AMD EPYC, Intel Xeon).", "rev-vdW-DF2 test for spin in VASP, 4 runs (72 atoms): 1,568 to 2,843 s each on 16 vCPUs (AMD EPYC, Intel Xeon)."]}